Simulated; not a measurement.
{"formula": "AgCd2InS4", "space_group": "I-42m", "property": "Raman spectrum", "method": {"name": "harmonic modes at Γ, from force constants by displacements in r²SCAN+rVV10, and Born charges and Raman tensors by perturbation theory in r²SCAN, with Placzek's formula for a powder's areas at 532 nm and 300 K, off resonance", "program": "The DFT code, with our own scripts for the modes, their symmetries and their areas", "known_error": "In our tests on 40 insulators, half of 110 measured Raman lines were met within 1.4%, and nine in ten within 7%; the line of largest area was the one that is measured strongest in 8 of 10 crystals (whose spectra we took from memory), and no efficiency was set against a measured one."}, "notes": ["Strongest means of largest area. Widths aren't calculated, and a narrow line may stand taller.", "Only a few kinds of bond are examined in naming a mode's motion, so it may also stretch others.", "The remaining notes are on the crystal's structure and ground state.", "r²SCAN+rVV10 puts Cu's and Ag's filled d levels too high, so such a compound's gap is typically 0.6 to 1.1 eV too narrow, and can close."], "caution": "Some of these results are doubtful; see the notes after them.", "values": {"lines_allowed_by_symmetry": 14, "strongest_line_cm-1": 252, "strongest_line_percent_of_area": 45, "strongest_line_efficiency_1e-9_per_cm_per_sr": 2000, "total_efficiency_1e-9_per_cm_per_sr": 4400, "lines": [{"frequency_cm-1": 39, "symmetry": "E", "area_percent_of_strongest": null, "kinetic_energy_and_motion": "Ag 49%, Cd 37%"}, {"frequency_cm-1": 53, "symmetry": "B2", "area_percent_of_strongest": 9, "kinetic_energy_and_motion": "Ag 66%, In 24%"}, {"frequency_cm-1": 59, "symmetry": "B1", "area_percent_of_strongest": "<1", "kinetic_energy_and_motion": "Cd 91%"}, {"frequency_cm-1": 74, "symmetry": "E", "area_percent_of_strongest": "<1", "kinetic_energy_and_motion": "Cd 49%, In 37%"}, {"frequency_cm-1": 127, "symmetry": "E", "area_percent_of_strongest": 10, "kinetic_energy_and_motion": "Cd 49%, Ag 25%, In 20%"}, {"frequency_cm-1": 144, "symmetry": "B2", "area_percent_of_strongest": 6, "kinetic_energy_and_motion": "Cd 42%, In 41%"}, {"frequency_cm-1": 214, "symmetry": "B2", "area_percent_of_strongest": 18, "kinetic_energy_and_motion": "S 79%, Cd 16%; stretches Cd–S"}, {"frequency_cm-1": 235, "symmetry": "E", "area_percent_of_strongest": 22, "kinetic_energy_and_motion": "S 77%; stretches Cd–S"}, {"frequency_cm-1": 252, "symmetry": "A1", "area_percent_of_strongest": 100, "kinetic_energy_and_motion": "S 100%"}, {"frequency_cm-1": 261, "symmetry": "E", "area_percent_of_strongest": 3, "kinetic_energy_and_motion": "S 84%; stretches Cd–S"}, {"frequency_cm-1": 295, "symmetry": "B1", "area_percent_of_strongest": "<1", "kinetic_energy_and_motion": "S 91%; stretches Cd–S"}, {"frequency_cm-1": 314, "symmetry": "E", "area_percent_of_strongest": 1, "kinetic_energy_and_motion": "S 86%; stretches In–S"}, {"frequency_cm-1": 314, "symmetry": "B2", "area_percent_of_strongest": 2, "kinetic_energy_and_motion": "S 86%; stretches In–S"}, {"frequency_cm-1": 318, "symmetry": "A1", "area_percent_of_strongest": 48, "kinetic_energy_and_motion": "S 100%; stretches In–S"}], "optical_modes_by_where_symmetry_allows_them": {"Raman": "2A1 + 2B1", "Raman and infrared": "4B2 + 6E", "neither Raman nor infrared": "A2"}, "mean_electronic_permittivity": 5.99}, "structure": {"cell": {"a": 5.864, "c": 11.463}, "sites": [["Ag", "2a", 0, 0, 0], ["Cd", "4d", 0, 0.5, 0.25], ["In", "2b", 0, 0, 0.5], ["S", "8i", 0.2444, 0.2444, 0.377]], "relaxed_in": "r²SCAN+rVV10", "starting_structure": "a calculated one from the Alexandria database"}, "ground_state": {"method": "r²SCAN+rVV10", "program": "dft", "energy_above_hull_meV_per_atom": 5, "magnetic_order": "none"}, "notes_on_the_results": {"notes": ["Its lines under 50 cm⁻¹ aren't counted among the strongest, in the shares or in the efficiencies. They lie close to the laser's own line, and their areas go nearly as the inverse square of an unsure frequency. As calculated, and in percent of the strongest line above 50 cm⁻¹, the area is 3 at 39 cm⁻¹.", "In the vibration at 252 cm⁻¹, with the largest move of an atom taken as 0.1 Å, the first-order changes of length include +0.02 Å for In–S (2.47 Å long), +0.04 Å for Cd–S (2.53 Å long) and −0.10 Å for Ag–S (2.55 Å long).", "With a least direct gap of only 1.08 eV in r²SCAN+rVV10, the Raman strengths are rough, and in our test a gap of 1.2 eV gave ZnO the wrong strongest line. They grow fast as a gap narrows, so any error in the gap shows in them, and a laser of 2.33 eV that is near the real gap, or above it, gives other strengths, by resonance.", "Polar modes are given at their transverse frequencies, with only the Raman area that is scattered within about 15 cm⁻¹ of those. Their longitudinal and oblique waves scatter at other frequencies, up to 337 cm⁻¹, and are left out of the lines, the total and the shares.", "A separate calculation of its harmonic spectrum, by frozen waves, found no imaginary mode at its own wavevectors."]}, "run_times": {"this_property": ["r²SCAN+rVV10 finite-difference Γ-point phonons with their ground state (8 atoms, 147 k-points): 54 s on 16 vCPUs (AMD EPYC).", "r²SCAN DFPT permittivity and Born charges with their ground state (8 atoms, 147 k-points, 8×8×8 k-mesh for the density and further k-points of its own for the field's response): 34 s on 16 vCPUs (AMD EPYC).", "r²SCAN DFPT Raman tensors and χ⁽²⁾ with their ground state (8 atoms, 4×4×4 k-mesh, 9×9×9 k-mesh for the density and further k-points of its own for the field's response): 6.1 min on 16 vCPUs (AMD EPYC).", "Together these used 2.0 vCPU-hours."]}}